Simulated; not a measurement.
{"formula": "BiSbTe3", "space_group": "P2/m", "property": "point defect", "of": {"defect": "Ti on Bi's site"}, "method": {"name": "r²SCAN+rVV10 supercell at one k-point, searched from several starting structures in PBEsol, corrected for its size, and set against HSE06's band edges, with the energies of the states that are stable or nearly so from a larger supercell of 100 atoms", "program": "VASP 6.6.1, with our DFT code for the band edges and the permittivity, and pydefect 0.10.1 for the correction", "known_error": "Twenty-nine levels of Ti to Cu, nearly all in tetrahedral semiconductors, were 0.2 eV from measured ones on average, but both in gaps of over 3.5 eV were 0.8 too high; formation energies were 0.5 eV off for Schottky and Frenkel pairs, nearly all in halides, and a like calculation of neutral oxygen vacancies was 0.8 eV off; those tests had no larger supercell. This method failed a later check on impurities in Ge, which was that check's only host with a gap under 1 eV. It missed 7 of 21 measured levels, and we allowed at most a fifth. With each missed one put at a band edge, it was off by 24% of the gap on average, and a guess of mid-gap by 23%. That leaves out 9 more, which it hadn't settled or hadn't been run for. This method failed a later check on 3d metals on a host atom's site, though it would have passed without the cases in Ge. It missed 8 of 35 measured levels, and we allowed at most a fifth. With each missed one put at a band edge, it was off by 19% of the gap on average, and a guess of mid-gap by 23%. That leaves out 10 more, which it hadn't been run for. Of the 19 in hosts other than Ge it missed 1, and was off by 10%, against that guess's 24%."}, "notes": ["Where Ti has a partly filled d or f shell, its levels are less sure, since r²SCAN misplaces such a shell.", "Only the nearest neighbours are listed, so longer bonds may be left out.", "The remaining notes are on the crystal's structure and ground state.", "The ground state's two gaps alone don't show whether spin–orbit coupling has inverted the bands.", "Without spin–orbit coupling, the gap in r²SCAN+rVV10 of a compound of Pb, Bi or Po can be far wider than the real one, as it is in PbTe and Bi₂Te₃.", "With spin–orbit coupling a gap in r²SCAN+rVV10 is usually too narrow, unless the bands are inverted, so it needn't be nearer the real one than the gap without."], "caution": "Some of these results are doubtful; see the notes after them.", "structure": {"cell": {"a": 7.521, "b": 4.338, "c": 10.715, "beta": 103.49}, "sites": [["Bi", "2m", 0.3964, 0, 0.1946], ["Sb", "2n", 0.1015, 0.5, 0.8087], ["Te", "1a", 0, 0, 0], ["Te", "1e", 0.5, 0.5, 0], ["Te", "2m", 0.207, 0, 0.6467], ["Te", "2n", 0.2762, 0.5, 0.3593]], "relaxed_in": "r²SCAN+rVV10", "starting_structure": "an ordered model of a disordered alloy, made by putting other elements into a structure from the Materials Project or the Crystallography Open Database and relaxing it with the learned potential PET-OMat"}, "values": {"host_band_gap_eV": 0.63, "stable_charges": [1, 0], "transition_levels": [{"charges": "+1/0", "above_valence_band_eV": 0.3, "below_conduction_band_eV": 0.33}], "formation_energy_with_fermi_level_at_valence_band_top_eV": {"+1": 0.36, "0": 0.66, "-1": 1.31}, "formation_energy_with_fermi_level_in_mid_gap_eV": 0.66, "growth_for_these_energies": {"favours_the_defect": "most", "chemical_potentials_from_elements_at_0_K_eV": {"Ti": -2.05, "Bi": -0.34}, "in_equilibrium_with": ["elemental Sb", "solid Bi₂Te₃ from the Materials Project", "solid BiSb₃Te₆ from the Materials Project", "solid TiTe₂ from the Materials Project"]}, "unpaired_electrons": {"+1": 0, "0": 1}, "capture_of_a_carrier": {"charge_before": 1, "captures": "electron", "zero_phonon_line_eV": 0.33, "relaxation_energy_eV": 0.1, "mean_phonon_energy_meV": null, "huang_rhys_factor": null, "classical_barrier_to_nonradiative_capture_eV": null, "emission_peak_if_radiative_eV": 0.23, "emission_width_at_300_K_eV": 0.17}}, "ground_state": {"method": "r²SCAN+rVV10", "program": "our DFT code", "energy_above_hull_meV_per_atom": 0, "magnetic_order": "none"}, "notes_on_the_results": {"notes": ["Charges from +1 to −1 were calculated, in a supercell of 50 atoms whose images lie 11.5 Å apart. There, at one mean-value k-point, away from Γ, VASP relaxed 17 defect structures with PBEsol, and then, with r²SCAN+rVV10, the best at each charge that the defect held. A relaxation stops, often at its first step in the second functional, once it is predicted to gain under 4 meV more in the first or 8 meV in the second, and that gain is counted. One that runs out of steps may have up to 50 meV left. The size correction (after Kumagai and Oba) uses a static permittivity of 23 to 154 by axis, from our DFT code's perturbation theory with r²SCAN. That functional gives this crystal a direct gap of only 0.49 eV, so the permittivity is a rough one, from a coarse k-mesh that avoids the points of high symmetry.", "Aligned by the mean electrostatic potential, HSE06's valence-band top lies 0.14 eV below r²SCAN+rVV10's, and its conduction-band bottom 0.04 eV above r²SCAN+rVV10's, whose gap is 0.46 eV with the supercell's settings. These values leave out spin–orbit coupling, which narrows the ground state's gap by 0.37 eV. Unless it is said below, a deep level stays put while those edges move, so its depth changes by that edge's shift.", "With r²SCAN+rVV10, VASP also relaxed the states that are stable or nearly so in a larger supercell, of 100 atoms whose images lie 15.1 Å apart, and corrected them likewise. That changed their energies by +0.17 eV at +1, +0.11 eV at 0, +0.11 eV at 0 with the electron trapped and +0.06 eV at −1. The results include those changes, while the structures, the relaxation that follows a capture and any other state's energy are the first cell's. Counting from the valence-band top, the first cell alone gave (+1/0) at 0.36 eV. A still larger cell might move the formation energy by up to as much again, either way.", "No negative state was found to be stable in the gap (though the crossing (0/−1) lies only 0.01 eV inside the conduction band).", "At a charge of +1, it has 6 Te at 2.82 to 2.87 Å, where Bi had 6 Te at 3.06 to 3.23 Å, and lies 0.3 Å off the site. At a charge of 0, with one unpaired electron and 79% of the atoms' spin on one Ti, it has 6 Te at 2.84 to 2.95 Å, where Bi had 6 Te at 3.06 to 3.23 Å.", "At a charge of +1 the defect can capture an electron from the conduction-band bottom, which frees 0.33 eV. The atoms then move, by 1.9 amu^½ Å in mass-weighted distance, and give 0.10 eV to phonons, so the emission peaks at 0.23 eV. Of that relaxation, 0.04 eV is the correction for the cell's size, mostly for the ions' polarisation beyond it. The motion and its forces are only those within the cell. They relax too little within the cell for the phonons' energy to be told from noise, but by a classical estimate the band is 0.17 eV wide at half its height at 300 K. As it came, that energy is 14 meV, for a Huang–Rhys factor of 7.0, which is only for information. The two states' parabolas cross 0.13 eV up, which is the classical barrier to capture without light. Any error in HSE06's gap passes into these energies. This isn't the light of a transition within Ti's own d or f shells, which wasn't calculated. With so little relaxation the barrier can't be told from noise either. In our tests in GaN, this method's emission peaks were 0.15 to 0.9 eV too low.", "The functionals r²SCAN+rVV10, HSE06 and DD-RSH-CAM disagree on whether this defect can turn positive (a donor level): in r²SCAN+rVV10 and HSE06 it is stable at a charge of +1 and 0; in DD-RSH-CAM at 0. A level counts here however deep it is, and needn't dope the crystal. The one level that can be compared is (+1/0): r²SCAN+rVV10 and HSE06 put it 48% and 9% of the way up their gaps, and differ by 39% of the gap. These results aren't independent: each hybrid starts from r²SCAN+rVV10's structures and spins and tries no other charge, and r²SCAN+rVV10 takes HSE06's band edges."]}, "run_times": {"this_property": ["Our DFT code, r²SCAN single point, 2 runs (10 atoms): 9 s (30 k-points) and 19 s (120 k-points) on 4 vCPUs (AMD EPYC).", "Our DFT code, r²SCAN single point with band energies (10 atoms, 72 k-points, bands at 124 k-points): 15 s on 16 vCPUs (AMD EPYC).", "Our DFT code, r²SCAN single point with band energies, 3 runs (10 atoms): from 14 s (70 k-points, bands at 4 k-points) to 20 s (72 k-points, bands at 33 k-points) on 4 vCPUs (AMD EPYC), summing to 49 s.", "Our DFT code, HSE06 single point with band energies (10 atoms, 50 k-points, bands at 7 k-points): 4.8 min on 16 vCPUs (AMD EPYC).", "Our DFT code, r²SCAN DFPT permittivity and Born charges with their ground state (10 atoms, 30 k-points): 2.0 min on 16 vCPUs (AMD EPYC).", "Our DFT code, r²SCAN DFPT Γ-point phonons with their ground state (10 atoms, 30 k-points): 6.3 min on 16 vCPUs (AMD EPYC).", "pydefect, finite-size charge corrections, 28 runs: 2 to 5 s each on 4 vCPUs (AMD EPYC), summing to 80 s.", "Its runs, timed or not, include those on the perfect crystal, and any on an element, but not those behind its hull of competing phases."]}}